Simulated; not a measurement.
{"formula": "Zr2ZnGa3", "space_group": "Fmmm", "property": "electric field gradients and quadrupole couplings", "method": {"name": "r²SCAN", "program": "dft", "known_error": "In our tests on 74 crystals, 83 quadrupole couplings of various elements lay typically 10% from the measured ones, and within 25% four times in five, though small ones can be far off."}, "notes": ["The gradients are for atoms at rest. Vzz is the tensor's principal value of largest size. A coupling is the size of eQVzz/h, for the isotope's tabulated quadrupole moment Q (Stone, IAEA, INDC(NDS)-0833, 2021). A site's number counts its element's sites in the structure's order."], "caution": "Some of these results are doubtful; see the notes after them.", "structure": {"cell": {"a": 6.675, "b": 8.456, "c": 14.65}, "sites": [["Zr", "8f", 0.25, 0.25, 0.25], ["Zr", "8g", 0.2485, 0, 0], ["Zn", "8i", 0, 0, 0.3334], ["Ga", "8i", 0, 0, 0.1683], ["Ga", "16m", 0, 0.2475, 0.4161]], "relaxed_in": "r²SCAN", "starting_structure": "a calculated one from the Alexandria database"}, "values": {"sites": {"Zr1": {"Vzz_1e21_V_per_m2": -7.47, "asymmetry": 0.16, "isotope": "91Zr", "quadrupole_coupling_size_MHz": 31.8, "highest_NQR_line_MHz": 9.48}, "Zr2": {"Vzz_1e21_V_per_m2": -7.09, "asymmetry": 0.15, "isotope": "91Zr", "quadrupole_coupling_size_MHz": 30.2, "highest_NQR_line_MHz": 9.01}, "Zn": {"Vzz_1e21_V_per_m2": 2.94, "asymmetry": 0.02, "isotope": "67Zn", "quadrupole_coupling_size_MHz": 8.69, "highest_NQR_line_MHz": 2.61}, "Ga1": {"Vzz_1e21_V_per_m2": -2.3, "asymmetry": 0.97, "isotope": "69Ga", "quadrupole_coupling_size_MHz": 9.5, "highest_NQR_line_MHz": 5.45}, "Ga2": {"Vzz_1e21_V_per_m2": 3.78, "asymmetry": 0.61, "Vzz_axis": "along a", "isotope": "69Ga", "quadrupole_coupling_size_MHz": 15.6, "highest_NQR_line_MHz": 8.28}}}, "ground_state": {"method": "r²SCAN", "program": "dft", "energy_above_hull_meV_per_atom": 48, "magnetic_order": "none"}, "notes_on_the_results": {"notes": ["By Löwdin's projections, Ga1's p orbital along the axis of Vzz holds 0.93 electrons, and the two across it 0.87 each on average; Ga2's p orbital along the axis of Vzz holds 0.81 electrons, and the two across it 0.87 each on average. These counts move charge from anions to cations, so they compare only between sites with like neighbours, and to about 0.03 electron. In our tests an imbalance of under 0.2 electron followed the gradient poorly.", "At Zr1, Zr2 and Zn, a coarser mesh of k-points may change the gradient by up to a quarter, or by 0.04 × 10²¹ V/m² where it is small.", "Where the asymmetry is near 1, Vzz's sign and axis say little."]}, "run_times": {"this_property": ["r²SCAN single point with electric field gradients, 2 runs (12 atoms): 14 s (504 k-points) and 21 s (1,024 k-points) on 16 vCPUs.", "r²SCAN single point (12 atoms, 504 k-points): 15 s on 16 vCPUs (Intel Xeon).", "Together these used 13 vCPU-minutes."]}}